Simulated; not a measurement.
{"material": "amorphous SiO₂/largely crystalline HfO₂ with an oxide layer of 75% Ca and 25% Li", "family": "dipole layers between amorphous silica and largely crystalline hafnia", "design": {"dopant": "Ca", "codopant": "Li", "share": 25}, "added_cations_1e14_per_cm2": {"Ca": 5.44, "Li": 1.81}, "method": "Learned potentials made this structure. NEP89 quenched the two films, and PET-MAD relaxed them, and then, with every mass set to 25 u, melted the middle of the stack at 5000 K, held it at 3200 K for 4.5 ps, cooled it to 1400 K in 9 ps and then to 100 K, and relaxed it. r²SCAN at 500 eV (PAW, Γ point, dipole correction) then relaxed it for up to 12 steps, towards 0.12 eV/Å. Atoms tagged 0 stayed where the potentials put them, and those tagged 2 moved as one body. The undoped stacks' and crystalline oxides' values were calculated beforehand in the DFT code, with the same PAW files. A threshold shift is the vacuum step of a blank, which is the same stack with a layer of HfO₂, less this stack's.", "check_against_measurements": "This method missed its check: for six elements, differences between mean shifts were 0.32 V off, where 0.25 was allowed and predicting no change gives 0.44. That supports a large change's direction, and not its size. The other quantities are unchecked. No measured shift was compared for Ca. No measured shift was compared for Li.", "limits": "There is no silicon channel, gate metal or fixed charge, and the layer was put at the interface by hand. The potentials have no explicit long-range electrostatics. PET-MAD's energies favour large dipoles more than r²SCAN's do, so it probably exaggerates differences between layers. The slab's free faces can set its gap. The melt's height is fixed by an assumed volume for each oxide, which the added thickness mostly repeats.", "note": "This is one small glass. Its step scatters from glass to glass by 0.6 to 1.2 V, depending on the layer, so only the mean of many is a prediction. A state's shares are as the DFT code divides it among the atoms, and another division would give other shares.", "zero_of_the_shifts": "The blank only adds HfO₂ to HfO₂, which should shift nothing, yet its vacuum step lies 0.26 ± 0.05 V from that of the stack with no layer, for an unknown cause. So the zero of these shifts is unsure by about that much, and those from the blank were mostly more negative than the measured ones.", "threshold_shift_of_all_cells_V": {"mean": -0.834, "standard_error": 0.082, "cells": 124, "mean_from_the_stack_with_no_layer": -0.563}, "r2SCAN": {"vacuum_step_hafnia_less_silica_eV": -0.331, "slab_gap_eV": 4.076, "highest_filled_state_shares": {"O": 0.95, "Si": 0.0, "Hf": 0.03, "Li": 0.0, "Ca": 0.02}, "lowest_empty_state_shares": {"O": 0.66, "Si": 0.15, "Hf": 0.02, "Li": 0.03, "Ca": 0.15}, "threshold_shift_V": -1.239, "largest_force_left_eV_per_angstrom": 0.11, "dopants": {"Ca": {"effective_coordination_number": 4.5, "oxygen_bond_angstrom": 2.338, "share_of_its_oxygens_on_Si": 0.64, "share_of_its_oxygens_on_Hf": 0.36}, "Li": {"effective_coordination_number": 2.44, "oxygen_bond_angstrom": 1.888, "share_of_its_oxygens_on_Si": 0.8, "share_of_its_oxygens_on_Hf": 0.2}}, "Si_O_Si_bridges": 42, "oxygens_on_one_Si": 12, "O_O_bonds": 0}, "structure_from_the_learned_potentials": {"cell_angstrom": [10.5, 10.5, 28.0], "elements": "O Si Si O O Si Si O O Si O O O O O O Si Si O O O O O Si O O O O O Si O O Si Si Si O O O O O Si O Si O O Si O Si O O O O O O Si Si Si O Si O Si O O O O O Si Si Si O O O O O O O Hf O O Hf Hf O Hf O Hf O O Hf O O O Hf O O Hf O Hf O O Hf O O O O Hf O O O Hf Hf O O O Hf O Hf O Hf O O O Hf O Hf O Hf O O O Hf O O Hf O O Hf O Hf O O O Hf O O Li O Ca Li O Ca Ca O Ca O Ca O O O Ca", "tags": "011101101001001000001100111100000101100011010011010001100011010011011000122121121211212112122221111211222212211222212111211221121211122122112122111111111111111", "positions_angstrom": [[3.617, 1.126, 7.21], [10.479, 2.903, 10.817], [8.101, 1.405, 11.709], [8.02, 0.982, 10.124], [2.63, 7.328, 5.384], [0.008, 0.878, 15.758], [4.589, 10.109, 11.713], [6.095, 4.151, 5.621], [7.406, 8.132, 11.979], [1.507, 3.139, 6.006], [9.418, 0.23, 5.838], [1.867, 8.284, 9.79], [2.141, 4.634, 5.767], [0.182, 6.115, 5.83], [6.033, 3.124, 10.041], [10.441, 2.784, 5.674], [6.279, 2.517, 5.811], [1.749, 6.162, 6.16], [7.219, 9.412, 6.689], [8.988, 1.961, 7.76], [5.233, 0.832, 10.899], [4.451, 8.838, 10.698], [2.459, 2.173, 5.11], [8.832, 9.543, 6.79], [6.608, 5.821, 13.015], [5.706, 6.518, 10.68], [8.189, 5.885, 10.779], [2.526, 6.643, 11.832], [9.32, 8.074, 6.394], [2.61, 7.685, 8.479], [4.846, 8.746, 6.15], [6.202, 2.205, 7.41], [6.778, 5.261, 6.611], [7.008, 6.56, 11.682], [9.443, 6.507, 6.766], [10.486, 1.479, 9.852], [6.836, 2.252, 12.281], [1.699, 2.822, 7.601], [9.465, 6.393, 8.397], [7.808, 2.2, 5.359], [7.189, 9.328, 13.077], [1.273, 0.88, 16.941], [3.26, 8.761, 5.927], [0.182, 6.508, 10.702], [5.09, 1.649, 5.094], [9.194, 1.832, 6.136], [2.865, 1.657, 9.666], [1.343, 7.511, 11.231], [9.324, 9.931, 8.289], [9.91, 4.129, 9.887], [3.969, 6.852, 8.793], [2.619, 8.9, 7.405], [6.53, 4.688, 8.111], [0.402, 10.374, 14.597], [5.461, 2.374, 11.361], [3.077, 2.262, 8.237], [6.088, 8.315, 7.057], [6.265, 6.781, 6.566], [9.537, 5.729, 9.899], [1.339, 3.199, 11.544], [3.602, 1.123, 5.58], [4.301, 3.123, 12.124], [8.343, 5.433, 6.266], [1.749, 6.509, 7.767], [5.615, 9.803, 12.955], [0.795, 8.762, 12.1], [5.746, 3.326, 8.488], [9.18, 0.933, 8.986], [5.047, 7.645, 9.778], [5.972, 8.356, 8.689], [3.092, 10.142, 5.077], [4.138, 3.494, 8.338], [3.163, 10.467, 12.328], [0.274, 7.827, 20.9], [0.323, 9.578, 22.854], [6.744, 9.494, 19.254], [1.689, 9.576, 21.38], [3.89, 1.229, 17.704], [8.244, 0.021, 12.566], [6.938, 2.569, 21.398], [0.176, 7.815, 18.734], [5.527, 0.824, 20.91], [8.249, 2.631, 16.816], [4.016, 4.113, 17.551], [9.53, 4.32, 22.49], [6.963, 4.216, 17.458], [8.382, 9.574, 22.92], [0.095, 4.273, 18.68], [9.387, 4.36, 17.05], [8.049, 4.319, 21.111], [7.797, 5.856, 15.458], [6.938, 6.07, 21.398], [3.125, 9.574, 22.914], [8.384, 6.074, 22.92], [1.689, 2.575, 21.377], [4.269, 9.39, 18.688], [5.395, 7.669, 18.692], [1.531, 4.463, 17.182], [9.96, 2.356, 15.482], [6.941, 9.571, 21.394], [1.469, 9.707, 19.176], [4.368, 7.097, 16.921], [5.568, 2.57, 22.87], [5.522, 4.319, 20.912], [1.688, 6.076, 21.38], [2.804, 7.827, 21.096], [9.569, 6.049, 18.948], [8.052, 7.821, 21.106], [9.528, 7.822, 22.49], [5.559, 4.385, 18.814], [6.77, 6.09, 19.202], [5.524, 7.815, 20.911], [8.382, 2.569, 22.923], [9.53, 0.823, 22.489], [5.569, 6.068, 22.87], [2.789, 9.682, 17.395], [0.272, 4.325, 20.898], [5.498, 0.674, 18.798], [6.75, 0.633, 17.238], [3.197, 2.421, 15.183], [0.325, 2.576, 22.855], [2.636, 2.711, 16.985], [6.242, 2.512, 19.3], [4.271, 4.324, 22.492], [5.567, 9.572, 22.861], [2.879, 5.988, 17.734], [1.506, 6.084, 19.26], [2.806, 0.824, 21.094], [9.368, 2.454, 18.725], [4.271, 7.823, 22.492], [4.206, 6.063, 19.234], [9.357, 7.865, 17.189], [0.074, 0.842, 18.824], [2.802, 4.328, 21.096], [0.324, 6.074, 22.856], [8.054, 9.43, 17.583], [0.277, 0.829, 20.898], [4.272, 0.822, 22.49], [9.34, 0.429, 16.863], [1.446, 2.534, 19.147], [8.055, 0.822, 21.103], [8.155, 6.001, 17.366], [3.126, 2.575, 22.906], [3.125, 6.077, 22.911], [2.886, 2.498, 13.294], [3.566, 9.792, 15.626], [1.738, 0.072, 10.554], [9.93, 9.595, 13.216], [9.428, 9.601, 19.064], [6.126, 7.176, 15.116], [3.022, 4.588, 10.995], [1.776, 7.85, 17.347], [7.769, 4.176, 13.964], [9.335, 2.44, 11.931], [2.233, 9.235, 13.941], [7.438, 8.983, 14.591], [7.068, 2.529, 15.269], [6.828, 7.819, 17.244], [5.185, 1.144, 15.388]]}, "structure_after_r2SCAN": {"cell_angstrom": [10.5, 10.5, 28.0], "elements": "O Si Si O O Si Si O O Si O O O O O O Si Si O O O O O Si O O O O O Si O O Si Si Si O O O O O Si O Si O O Si O Si O O O O O O Si Si Si O Si O Si O O O O O Si Si Si O O O O O O O Hf O O Hf Hf O Hf O Hf O O Hf O O O Hf O O Hf O Hf O O Hf O O O O Hf O O O Hf Hf O O O Hf O Hf O Hf O O O Hf O Hf O Hf O O O Hf O O Hf O O Hf O Hf O O O Hf O O Li O Ca Li O Ca Ca O Ca O Ca O O O Ca", "tags": "011101101001001000001100111100000101100011010011010001100011010011011000122121121211212112122221111211222212211222212111211221121211122122112122111111111111111", "positions_angstrom": [[3.617, 1.126, 7.21], [10.476, 2.832, 10.757], [8.168, 1.234, 11.67], [8.025, 0.92, 10.077], [2.63, 7.328, 5.384], [0.829, -0.062, 15.727], [4.746, 9.975, 11.702], [6.095, 4.151, 5.621], [7.482, 7.921, 11.818], [1.507, 3.139, 6.006], [9.418, 0.23, 5.838], [1.924, 8.26, 9.807], [2.141, 4.634, 5.767], [0.182, 6.115, 5.83], [6.058, 3.048, 10.03], [10.441, 2.784, 5.674], [6.279, 2.517, 5.811], [1.749, 6.162, 6.16], [7.219, 9.412, 6.689], [8.988, 1.961, 7.76], [5.251, 0.678, 10.767], [4.568, 8.631, 10.811], [2.459, 2.173, 5.11], [8.832, 9.543, 6.79], [6.781, 5.561, 12.944], [5.792, 6.333, 10.585], [8.306, 5.718, 10.724], [2.553, 6.677, 11.961], [9.32, 8.074, 6.394], [2.61, 7.685, 8.479], [4.846, 8.746, 6.15], [6.202, 2.205, 7.41], [6.778, 5.261, 6.611], [7.095, 6.333, 11.602], [9.443, 6.507, 6.766], [10.506, 1.402, 9.836], [6.852, 1.995, 12.248], [1.699, 2.822, 7.601], [9.465, 6.393, 8.397], [7.808, 2.2, 5.359], [7.402, 9.105, 12.916], [2.122, -0.109, 16.825], [3.26, 8.761, 5.927], [0.362, 6.303, 10.612], [5.09, 1.649, 5.094], [9.194, 1.832, 6.136], [2.863, 1.634, 9.659], [1.369, 7.442, 11.186], [9.324, 9.931, 8.289], [9.954, 4.016, 9.757], [3.969, 6.852, 8.793], [2.619, 8.9, 7.405], [6.53, 4.688, 8.111], [1.021, 9.357, 14.602], [5.504, 2.201, 11.296], [3.077, 2.262, 8.237], [6.088, 8.315, 7.057], [6.265, 6.781, 6.566], [9.631, 5.619, 9.829], [1.304, 3.125, 11.519], [3.602, 1.123, 5.58], [4.359, 2.888, 12.135], [8.343, 5.433, 6.266], [1.749, 6.509, 7.767], [5.882, 9.739, 12.862], [0.783, 8.692, 11.975], [5.746, 3.326, 8.488], [9.196, 0.911, 8.964], [5.117, 7.528, 9.767], [5.972, 8.356, 8.689], [3.092, 10.142, 5.077], [4.138, 3.494, 8.338], [3.352, 10.304, 12.41], [1.118, 6.865, 20.765], [1.166, 8.616, 22.719], [7.562, 8.58, 19.153], [2.532, 8.614, 21.244], [4.734, 0.228, 17.53], [8.447, -0.184, 12.429], [7.781, 1.607, 21.263], [0.989, 6.868, 18.602], [6.37, -0.138, 20.774], [9.116, 1.773, 16.575], [4.839, 3.132, 17.487], [10.373, 3.358, 22.355], [7.781, 3.292, 17.267], [9.225, 8.612, 22.785], [0.894, 3.361, 18.512], [10.196, 3.528, 16.813], [8.892, 3.357, 20.976], [8.351, 5.175, 15.299], [7.781, 5.108, 21.263], [3.968, 8.612, 22.779], [9.227, 5.112, 22.785], [2.532, 1.613, 21.242], [5.101, 8.438, 18.527], [6.211, 6.731, 18.595], [2.358, 3.493, 17.052], [10.874, 1.421, 15.373], [7.784, 8.609, 21.258], [2.309, 8.76, 19.018], [5.159, 6.177, 16.825], [6.411, 1.608, 22.735], [6.366, 3.357, 20.776], [2.531, 5.114, 21.244], [3.647, 6.864, 20.96], [10.373, 5.119, 18.78], [8.896, 6.859, 20.971], [10.371, 6.86, 22.354], [6.42, 3.435, 18.677], [7.616, 5.155, 19.026], [6.367, 6.853, 20.776], [9.226, 1.607, 22.788], [10.373, -0.139, 22.354], [6.412, 5.106, 22.735], [3.61, 8.665, 17.233], [1.116, 3.363, 20.763], [6.321, -0.26, 18.669], [7.578, -0.27, 17.115], [4.075, 1.493, 15.126], [1.168, 1.613, 22.72], [3.474, 1.74, 16.915], [7.085, 1.569, 19.161], [5.114, 3.361, 22.357], [6.41, 8.61, 22.726], [3.707, 5.01, 17.637], [2.322, 5.114, 19.131], [3.65, -0.138, 20.958], [10.236, 1.577, 18.527], [5.114, 6.86, 22.357], [5.044, 5.107, 19.12], [10.147, 6.97, 17.058], [0.921, -0.084, 18.718], [3.645, 3.366, 20.961], [1.167, 5.112, 22.721], [8.88, 8.549, 17.54], [1.12, -0.133, 20.763], [5.116, -0.14, 22.355], [10.147, -0.446, 16.817], [2.3, 1.558, 19.008], [8.898, -0.14, 20.968], [8.925, 5.119, 17.174], [3.969, 1.613, 22.771], [3.969, 5.115, 22.776], [3.488, 1.671, 13.403], [4.269, 8.707, 15.402], [1.794, 0.083, 10.729], [10.195, 9.237, 13.348], [10.27, 8.66, 18.985], [6.679, 6.664, 15.09], [3.004, 4.455, 11.3], [2.573, 6.859, 17.234], [7.92, 3.644, 13.841], [9.312, 2.383, 11.876], [2.781, 8.426, 13.702], [7.676, 8.701, 14.412], [7.927, 1.702, 15.034], [7.609, 7.005, 17.133], [6.044, 0.178, 15.292]]}, "run_times": ["melt and quench of 2 cells with the learned potential PET-MAD, 64 runs (159 atoms): 1,928 to 5,851 s each on 4 vCPUs (AMD EPYC, Intel Xeon).", "r²SCAN relaxation, 124 runs (159 atoms): 124 to 1,254 s each on 16 vCPUs (AMD EPYC, Intel Xeon).", "HSE06 single point, 4 runs (159 atoms): 362 to 1,818 s each on 16 vCPUs (AMD EPYC, Intel Xeon)."]}